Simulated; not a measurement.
{"formula": "Hf6FeZn5", "space_group": "Immm", "property": "Bader charges", "method": {"name": "r²SCAN, with Bader's analysis of the density", "program": "our DFT code", "known_error": "In our tests on over 100 crystals, our DFT code's and VASP's mean charges of an element differed by 0.01 e in the median, and by about 0.3 e at most, in perchlorates, where our DFT code's match a calculation with all the electrons."}, "notes": ["Sites are numbered by element in the order of the structure's list, and are given only where an element's atoms differ by 0.05 e or more.", "A Bader charge is not an oxidation state: in a salt it's usually smaller, and in an alloy it also counts how the atoms share the space.", "Our own script averages the atoms' charges, and gives any maximum of the density on a bond between two like atoms of a non-metal or metalloid to those atoms.", "Electrons between the atoms, as in an electride, count as an atom's unless the density has a maximum there.", "The values leave out spin–orbit coupling.", "The remaining notes are on the crystal's structure and ground state.", "r²SCAN puts the magnetic metals Cr, Fe and Co too low in energy beside many of their compounds, so one that has been made can seem unstable, most of all where that element is among its competing phases.", "r²SCAN can give a metal moments that are too large, or that the real one lacks, and can choose the wrong order."], "structure": {"cell": {"a": 4.623, "b": 6.522, "c": 13.861}, "sites": [["Hf", "4g", 0, 0.2426, 0], ["Hf", "8l", 0, 0.2543, 0.3369], ["Fe", "2b", 0, 0.5, 0.5], ["Zn", "2c", 0.5, 0.5, 0], ["Zn", "4i", 0, 0, 0.171], ["Zn", "4j", 0.5, 0, 0.3328]], "relaxed_in": "r²SCAN", "starting_structure": "a guess, made by putting other elements into a known structure and scaling its cell"}, "values": {"mean_charges_e": {"Hf": 1.14, "Fe": -1.4, "Zn": -1.09}, "charges_of_unlike_sites_e": {"Zn1": -1.07, "Zn2": -1.06, "Zn3": -1.12}, "mean_basin_volumes_Å3": {"Hf": 16.1, "Fe": 19.1, "Zn": 18.6}}, "ground_state": {"method": "r²SCAN", "program": "our DFT code", "energy_above_hull_meV_per_atom": 31, "magnetic_order": "ferrimagnetic"}, "run_times": {"this_property": ["Our DFT code, r²SCAN single point with Bader charges (12 atoms, 576 k-points, spin-polarised): 64 s on 16 vCPUs (AMD EPYC)."]}}